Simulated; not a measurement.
{"formula": "SrFeO2", "space_group": "P4/mmm", "property": "magnetic ground state among collinear orders", "method": {"name": "r²SCAN+U (U = 2.5 eV on Fe)", "program": "dft", "known_error": "On oxides and halides with a U in our tests, it told rightly whether a magnet has a net moment or is an antiferromagnet in 158 of 184, missed measured ordered moments by 0.3 μB on average, and gave an order to 10 of 11 that really have none. Its competing phases and elements may have used one too. Put on one zero, their energies agreed within 0.13 meV per atom in nine of ten, but about one magnetic run in fifty ended in another state."}, "notes": ["The moments are spins alone, and a site's is that within a sphere whose radius is about 0.4 of its atom's shortest bond.", "In our tests on oxides, the gap in r²SCAN with a U missed measured ones by 0.5 eV on average, and was about as often too wide as too narrow."], "caution": "Some of these results are doubtful; see the notes after them.", "structure": {"cell": {"a": 4.006, "c": 3.456}, "sites": [["Sr", "1a", 0, 0, 0], ["Fe", "1d", 0.5, 0.5, 0.5], ["O", "2e", 0, 0.5, 0.5]], "relaxed_in": "r²SCAN+U (U = 2.5 eV on Fe)", "starting_structure": "a measured one from the Crystallography Open Database"}, "values": {"magnetic_order": "antiferromagnetic", "kind_of_order_is_decided_in_this_method": true, "net_moment_μB_per_formula_unit": 0.0, "site_moments_μB": {"Fe": [3.38, -3.38]}, "list_of_orders": [{"order": "the ground state's order (spins opposed in all of the Fe–Fe pairs at 3.45 Å and all at 4.02 Å)", "energy_meV_per_magnetic_atom": -127}, {"order": "spins opposed in half of the Fe–Fe pairs at 3.45 Å and all at 4.02 Å", "energy_meV_per_magnetic_atom": -116}, {"order": "spins opposed in none of the Fe–Fe pairs at 3.45 Å and all at 4.02 Å", "energy_meV_per_magnetic_atom": -102}, {"order": "spins opposed in all of the Fe–Fe pairs at 3.45 Å and half at 4.02 Å", "energy_meV_per_magnetic_atom": -77}, {"order": "parallel spins", "energy_meV_per_magnetic_atom": 0}]}, "measured": ["The measured magnetic order is antiferromagnetic, in a G-type pattern, at 10 K, by neutron diffraction, on a powder (Tsujimoto et al., Nature, 2007).", "The measured ordered moment of its Fe atoms is 3.6 μB, at 10 K, by neutron diffraction, on a powder (Tsujimoto et al., Nature, 2007).", "A real order can be non-collinear, or repeat over a longer distance than any of the few arrangements that are calculated.", "An ordered moment that is measured by neutrons includes the orbital part, and in an antiferromagnet is lowered by zero-point fluctuations of the spins, while a calculated one is the spin within a sphere."], "ground_state": {"method": "r²SCAN+U", "program": "dft", "energy_above_hull_meV_per_atom": 26}, "notes_on_the_results": {"notes": ["By their coarse meshes of k-points, the list's energies can be several meV off.", "The lowest calculated mixture of competing phases rests on the fitted energy of Fe, with which that metal's compounds are usually off by 0.1 eV for each of its atoms, and seldom by over 0.3. Alloys and other metal-rich compounds of Fe are left out in r²SCAN+U, and one of them might lower the mixture.", "Spins are opposed in all of the Fe–Fe pairs at 3.46 Å and in all at 4.01 Å. The spins form alternating (111) layers, 2.2 Å apart. The pairs that O bridges at over 140° are Fe–O–Fe at 4.01 Å (180°), all opposed.", "This is the lowest state found from ten collinear starts. The list's distances and energies, per Fe, are from rougher runs with fewer k-points, on the structure relaxed from parallel spins. With the two compared states relaxed and with the full k-points, this state lies 130 meV per Fe below parallel spins. The list leaves out further states, from −69 up. In the list, the state at 0 is a metal.", "The electrons with a U may settle in several states, and this is the lowest that a search found in this cell."]}}